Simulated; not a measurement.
{"formula": "LaPO4", "space_group": "P6_222", "property": "band gap", "method": {"name": "HSE06, without phonons or spin–orbit coupling, but for the values that name the coupling", "program": "dft"}, "notes": ["The remaining notes are on the crystal's structure and ground state.", "A real form can lie above another if it is made at high pressure or temperature. DFT can also misrank two forms, as r²SCAN puts rutile above anatase, and hcp Co above bcc."], "values": {"band_gap_eV": 7.04, "gap_type": "direct", "valence_top_at": "Γ", "conduction_bottom_at": "Γ", "least_direct_gap_eV": 7.04, "band_gap_with_spin_orbit_eV": 7.0}, "measured": ["Measured on LaPO4 (P21/c): band gap 8.7 eV."], "structure": {"cell": {"a": 7.239, "c": 6.464}, "sites": [["La", "3c", 0.5, 0, 0], ["P", "3d", 0.5, 0, 0.5], ["O", "12k", 0.136, 0.4477, 0.3121]], "relaxed_in": "r²SCAN", "starting_structure": "a calculated one from the Materials Project"}, "ground_state": {"method": "r²SCAN", "program": "dft", "energy_above_hull_meV_per_atom": 36, "band_gap_eV": 5.56, "magnetic_order": "none"}, "notes_on_the_results": {"notes": ["The gap with spin–orbit coupling is HSE06's, less the 0.04 eV that the coupling takes from the gap in r²SCAN on this structure.", "The remaining notes are on the crystal's structure and ground state.", "The crystal lies 36 meV per atom above another structure of this formula, a measured one (COD 9001647) in space group P2_1/c."], "on_the_method": {"known_error": "In our tests on 19 crystals other than halides to which it gave over 6 eV, HSE06 missed the measured gap, mostly an edge of absorption, by 0.65 eV on average, and was usually too narrow."}}, "run_times": {"this_property": ["HSE06 single point with band energies (18 atoms, 3×3×3 k-mesh, bands at 4 k-points): 17 s on 16 vCPUs (AMD EPYC).", "r²SCAN+SOC single point with band energies (18 atoms, 4×4×4 k-mesh, with a search for the band edges over many further k-points): 36 s on 16 vCPUs (AMD EPYC).", "Together these used 14 vCPU-minutes.", "Of these, the runs added for a study of the band edges with spin–orbit coupling (methods run: r²SCAN+SOC) used 9.6 vCPU-minutes.", "A calculation may also rest on runs that weren't added for it."]}}